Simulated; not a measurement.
{"formula": "Rb3CaPb2Br9", "space_group": "P-3m1", "property": "refractive index and optical absorption", "method": {"name": "r²SCAN+rVV10 by independent particles, moved to HSE06's gap, without excitons, local fields, phonons or spin–orbit coupling", "program": "dft", "known_error": "In our tests on 54 crystals with direct gaps over 1.2 eV, it missed the refractive index measured below the gap by 3% on average, while Abbe numbers were about a quarter too high, and absorption near the edge was often only half the measured."}, "notes": ["If p, d or f levels of Pb form a band edge, spin–orbit coupling mixes them, which can shrink the spread between polarisations.", "The onsets share the error of HSE06's gap. In our tests on ten halides of Tl or Pb, HSE06 without spin–orbit coupling missed the measured gap by 0.3 eV on average, either way.", "In our tests on five halides of Tl or Pb, HSE06's gap with the coupling was 0.4 to 1.0 eV narrower than the measured one.", "The remaining notes are on the crystal's structure and ground state.", "Without spin–orbit coupling, the gap in r²SCAN+rVV10 of a halide of Tl or Pb is typically about 10% too narrow.", "With spin–orbit coupling a gap in r²SCAN+rVV10 is usually too narrow, so it needn't be nearer the real one than the gap without."], "caution": "Some of these results are doubtful; see the notes after them.", "values": {"refractive_index_at_long_wavelengths": 1.88, "electronic_permittivity": 3.55, "refractive_index_at_589_nm": 1.96, "refractive_index_at_589_nm_by_polarisation": {"across c": 1.96, "along c": 1.97}, "birefringence_at_long_wavelengths": 0.009, "birefringence_at_589_nm": 0.01, "abbe_number": 15, "onset_of_direct_absorption_at_1_per_μm_eV": 3.73, "onset_above_band_gap_eV": 0.1, "onset_of_direct_absorption_at_10_per_μm_eV": 3.98, "direct_absorption_at_589_nm_per_μm": 0, "efficiency_of_an_ideal_solar_cell_0.5_μm_thick_by_direct_absorption_percent": 0.5}, "structure": {"cell": {"a": 8.169, "c": 10.132}, "sites": [["Rb", "1a", 0, 0, 0], ["Rb", "2d", "1/3", "2/3", 0.3592], ["Ca", "1b", 0, 0, 0.5], ["Pb", "2d", "1/3", "2/3", 0.8305], ["Br", "3e", 0.5, 0, 0], ["Br", "6i", 0.164, 0.836, 0.6587]], "relaxed_in": "r²SCAN+rVV10", "starting_structure": "a calculated one from the Alexandria database"}, "ground_state": {"method": "r²SCAN+rVV10", "program": "dft", "energy_above_hull_meV_per_atom": 78, "magnetic_order": "none"}, "notes_on_the_results": {"notes": ["Every transition is moved up by 0.33 eV, which makes the least direct gap 3.62 eV, as in HSE06. That is also its band gap.", "The transition across r²SCAN+rVV10's least direct gap, at Γ, is allowed: its Kane energy 2|p|²/m is 2.42 eV, as a mean over polarisations (0.00 across c and 7.3 along c).", "Some polarisation reaches 1 per μm at 3.64 eV, and at 3.86 eV all of them do, a spread of 0.22 eV. By axis, it is first reached at 3.86 eV across c and 3.64 eV along c.", "Up to 11 eV, the mean ε₂, smoothed by 0.1 eV, has 6 peaks, of which the lowest in energy and the most prominent are 3.6 at 4.5 eV, 4.1 at 5.2 eV, 4.2 at 6.0 eV and 4.0 at 8.3 eV.", "Spin–orbit coupling, which is left out, narrows the least direct gap by 0.94 eV, and may move the onsets by as much. The Abbe number would be lower, with the edge so near to blue light. A solar cell's efficiency could be far from this one."]}, "run_times": {"this_property": ["HSE06 single point with band energies (15 atoms, 18 k-points, bands at 1 k-point): 9 s on 16 vCPUs (AMD EPYC).", "r²SCAN+rVV10 single point with independent-particle optics (15 atoms, 36 k-points, 167 bands, k·p interpolation between the k-points): 68 s on 4 vCPUs (Intel Xeon).", "r²SCAN+rVV10 single point with independent-particle optics (15 atoms, 36 k-points, 1 k-point for the optics, 44 empty bands): 46 s on 4 vCPUs (Intel Xeon).", "Together these used 10 vCPU-minutes."]}}